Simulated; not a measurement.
{"formula": "Na2BaMg(PO4)2", "space_group": "P-3m1", "property": "electric field gradients and quadrupole couplings", "method": {"name": "r²SCAN", "program": "dft", "known_error": "In our tests on 74 crystals, 83 quadrupole couplings of various elements lay typically 10% from the measured ones, and within 25% four times in five, though small ones can be far off."}, "notes": ["The gradients are for atoms at rest. Vzz is the tensor's principal value of largest size. A coupling is the size of eQVzz/h, for the isotope's tabulated quadrupole moment Q (Stone, IAEA, INDC(NDS)-0833, 2021). A site's number counts its element's sites in the structure's order.", "The remaining notes are on the crystal's structure and ground state.", "A measured crystal that otherwise matches it is reported with a distortion to a lower symmetry, which the calculated one lacks.", "The gap in r²SCAN is typically 20 to 30% too narrow, by our tests."], "caution": "The crystal's structure or ground state is in some doubt; see the notes after the results.", "structure": {"cell": {"a": 5.329, "c": 6.941}, "sites": [["Na", "2d", "1/3", "2/3", 0.322], ["Ba", "1a", 0, 0, 0], ["Mg", "1b", 0, 0, 0.5], ["P", "2d", "1/3", "2/3", 0.7593], ["O", "2d", "1/3", "2/3", 0.9793], ["O", "6i", 0.1771, 0.8229, 0.6798]], "relaxed_in": "r²SCAN", "starting_structure": "a calculated one from the Materials Project"}, "values": {"sites": {"Na": {"Vzz_1e21_V_per_m2": -0.037, "asymmetry": 0.0, "Vzz_axis": "along c (towards a neighbouring O)", "isotope": "23Na", "quadrupole_coupling_size_MHz": 0.093, "highest_NQR_line_MHz": 0.046}, "Ba": {"Vzz_1e21_V_per_m2": -13.0, "asymmetry": 0.0, "isotope": "137Ba", "quadrupole_coupling_size_MHz": 73.9, "highest_NQR_line_MHz": 37.0}, "Mg": {"Vzz_1e21_V_per_m2": 0.024, "asymmetry": 0.0, "isotope": "25Mg", "quadrupole_coupling_size_MHz": 0.113, "highest_NQR_line_MHz": 0.034}, "P": {"Vzz_1e21_V_per_m2": -1.81, "asymmetry": 0.0}, "O1": {"Vzz_1e21_V_per_m2": 8.35, "asymmetry": 0.0, "isotope": "17O", "quadrupole_coupling_size_MHz": 5.17, "highest_NQR_line_MHz": 1.55}, "O2": {"Vzz_1e21_V_per_m2": 8.42, "asymmetry": 0.03, "isotope": "17O", "quadrupole_coupling_size_MHz": 5.21, "highest_NQR_line_MHz": 1.56}}}, "ground_state": {"method": "r²SCAN", "program": "dft", "energy_above_hull_meV_per_atom": 5, "magnetic_order": "none"}, "notes_on_the_results": {"notes": ["The remaining notes are on the crystal's structure and ground state.", "The crystal lies 5 meV per atom above another structure of this formula, a measured one (COD 1548211) in space group P-3."]}, "run_times": {"this_property": ["r²SCAN single point with electric field gradients (14 atoms, 288 k-points): 10 s on 4 vCPUs (AMD EPYC)."]}}